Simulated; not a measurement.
{"formula": "Ca3RhO6", "space_group": "R-3", "property": "lattice thermal conductivity", "of": {"temperature_K": 600}, "method": {"name": "the phonons' Boltzmann equation with three-phonon, four-phonon and isotope scattering but none by spins, and wave-like tunnelling between branches, on forces from r²SCAN", "program": "The DFT code, phono3py 4.13 and FourPhonon 1.3, with our own scripts for the force constants", "known_error": "In our test of r²SCAN near 300 K on 44 crystals that are bonded in three dimensions, it lay typically 13% above single crystals' measured values and 50% above polycrystals', and one in ten was off by a factor of 2. None of those was a metal or a magnet, or held hydrogen."}, "notes": ["The crystal is taken as perfectly ordered, and any mixing of its elements on one kind of site, as in a solid solution, would usually lower the conductivity, and greatly if their masses differ widely.", "The conductivity is a mean over directions, for the perfect lattice as it is at 0 K, whether or not that survives to this temperature.", "The force constants were fitted to the forces in 70 randomly displaced supercells, with Born charges found by perturbation theory with PBEsol+U, on the crystal as relaxed in that, with a U of 3.5 eV on Rh.", "The forces are those of the ferrimagnetic state that was calculated, at 0 K. Heat that the spins carry is left out, and so is their scattering of phonons. That scattering would lower the lattice's part, above all where the spins are disordered. In our test at 300 K, MnF₂, MnO and MnTe, and NiO and Fe₂O₃ with a U, came out at 0.7 to 1.4 times their measured conductivities, but Cr₂O₃ at 3.4 times.", "The strongest bonds set the cubic forces' share, which says little of a loosely held atom.", "The carriers' medians are weighted by the heat that each mode carries, and that of the free path needn't be the product of the other two. These medians follow whichever modes still carry the heat, so more scattering can raise them.", "Branches are counted from the lowest at each wavevector.", "The phonons' mesh has 375 wavevectors, and a listed mode's share of the heat is that of all its equivalent wavevectors together. The modes nearest Γ also stand for the longer waves that the mesh misses, so their shares, and those of the lowest frequencies, depend on the mesh.", "Tunnelling between branches is in the conductivity, and is left out of the shares of the heat and of the medians.", "An element's sites are numbered in the order in which the structure lists them.", "The heat capacity and the diffusivity too are the vibrations' alone.", "Wavevectors q are in the reciprocal axes of the conventional cell.", "The remaining notes are on the crystal's structure and ground state.", "r²SCAN can choose the wrong magnetic order, or give one to a crystal that really has none."], "caution": "The crystal's structure or ground state is in some doubt; see the notes after the results.", "structure": {"cell": {"a": 9.345, "c": 10.866}, "sites": [["Ca", "18f", 0.0431, 0.2699, 0.2023], ["Rh", "3a", 0, 0, 0], ["Rh", "3b", 0, 0, 0.5], ["O", "18f", 0.0265, 0.1857, 0.4029], ["O", "18f", 0.0275, 0.1793, 0.896]], "relaxed_in": "r²SCAN", "starting_structure": "a calculated one from the Alexandria database"}, "values": {"conductivity_W_per_m_K": 3.6, "conductivity_by_axis_W_per_m_K": {"a": 3.8, "b": 3.8, "c": 3.3}, "isotopically_pure_conductivity_W_per_m_K": 3.6, "conductivity_in_100_nm_grains_W_per_m_K": 2.8, "conductivity_by_axis_within_one_100_nm_grain_W_per_m_K": {"a": 3.0, "b": 3.0, "c": 2.5}, "frequency_below_which_heat_is_carried_in_100_nm_grains_cm-1": {"50%": 72, "90%": 203}, "percent_of_heat_by_the_lowest_three_branches_in_100_nm_grains": 74, "lattice_thermal_diffusivity_mm2_per_s": 1.3, "isochoric_heat_capacity_MJ_per_m3_K": 2.84, "heat_carriers": {"median_free_path_nm": 24, "median_speed_km_per_s": 3.2, "median_lifetime_ps": 6.5, "percent_of_heat_capacity_that_carries_half_the_heat": 0.54}, "frequency_below_which_heat_is_carried_cm-1": {"50%": 66, "90%": 169}, "percent_of_heat_by_frequency_cm-1": {"0 to 50": 31, "50 to 100": 47, "100 to 150": 10, "150 to 200": 4, "200 to 250": 2, "250 to 300": 1, "over 300": 4}, "percent_of_heat_by_branch": {"1": 25, "2": 29, "3": 27, "4": 3, "5": 2, "6": 2, "7 to 60": 13}, "modes_that_carry_the_most_heat": [{"branch": 3, "at": "q = (1/5, 0, 0)", "equivalent_wavevectors": 6, "frequency_cm-1": 57, "speed_km_per_s": 6.7, "lifetime_ps": 9.5, "percent_of_heat": 6.9}, {"branch": 2, "at": "q = (1/5, 0, 0)", "equivalent_wavevectors": 6, "frequency_cm-1": 32, "speed_km_per_s": 3.8, "lifetime_ps": 24, "percent_of_heat": 5.5}, {"branch": 3, "at": "q = (0, 1/5, 1/5)", "equivalent_wavevectors": 6, "frequency_cm-1": 68, "speed_km_per_s": 6.4, "lifetime_ps": 7.8, "percent_of_heat": 4.2}, {"branch": 1, "at": "q = (1/5, 0, 0)", "equivalent_wavevectors": 6, "frequency_cm-1": 26, "speed_km_per_s": 3.1, "lifetime_ps": 25, "percent_of_heat": 3.8}, {"branch": 3, "at": "q = (1/5, 0, 1/5)", "equivalent_wavevectors": 6, "frequency_cm-1": 68, "speed_km_per_s": 6.4, "lifetime_ps": 6.5, "percent_of_heat": 3.4}, {"branch": 2, "at": "q = (1/5, 0, 1/5)", "equivalent_wavevectors": 6, "frequency_cm-1": 37, "speed_km_per_s": 3.6, "lifetime_ps": 17, "percent_of_heat": 2.8}, {"branch": 2, "at": "q = (0, 0, 1/5)", "equivalent_wavevectors": 2, "frequency_cm-1": 20, "speed_km_per_s": 3.2, "lifetime_ps": 63, "percent_of_heat": 2.6}, {"branch": 1, "at": "q = (0, 0, 1/5)", "equivalent_wavevectors": 2, "frequency_cm-1": 20, "speed_km_per_s": 3.2, "lifetime_ps": 63, "percent_of_heat": 2.6}], "heat_capacity_weighted_anharmonic_linewidth_percent_of_frequency": 4.0, "cubic_forces_at_classical_thermal_displacements_percent_of_harmonic": 23, "four_phonon_percent_of_heat_carrying_phonons_scattering": 7, "tunnelling_percent_of_conductivity": 18}, "ground_state": {"method": "r²SCAN", "program": "dft", "energy_above_hull_meV_per_atom": 35, "magnetic_order": "ferrimagnetic"}, "notes_on_the_results": {"notes": ["The conductivity would be 7% higher without four-phonon scattering, and unchanged in the relaxation-time approximation.", "Our own correction for the longest sound waves, which phono3py's mesh samples poorly, gives 14% of the conductivity.", "The grains' walls are taken to scatter every phonon. The conductivity in grains includes 0.64 W/(m K) of tunnelling, which was calculated again with the walls' scattering added to the modes' widths. The values by axis within one grain include tunnelling.", "Tunnelling isn't calculated again for the mean values without four-phonon scattering and with one isotope of each element, but is held at 0.64 W/(m K).", "By the fitted force constants, the lowest optical mode at Γ is 116 cm⁻¹, with 45% of its kinetic energy on Rh (25% on Rh1 and 20% on Rh2), 32% on Ca and 23% on O (14% on O2); and the lowest mode of the waves that double the cell, at q = (1/2, 0, 1/2), is 76 cm⁻¹, with 40% of its kinetic energy on Ca, 34% on Rh (34% on Rh2) and 27% on O (23% on O1). A mode can be low because its atoms are heavy, so these shares needn't show which atom is held most loosely.", "A separate calculation of its harmonic spectrum, by frozen waves, found no imaginary mode at its own wavevectors.", "The remaining notes are on the crystal's structure and ground state.", "Without a U, the gap in r²SCAN of a compound with moments on an open d shell can be several times too narrow.", "The ground state leaves out spin–orbit coupling, which is strong on Rh, and can change or remove the moments, and with them the order and any gap."]}, "run_times": {"this_property": ["Drawing of randomly displaced supercells: 2 s on 4 vCPUs (Intel Xeon).", "r²SCAN single point, 74 runs (spin-polarised): from 16 s (60 atoms, 2×2×2 k-mesh) to 77 s (100 atoms, 12 k-points) on 16 vCPUs, summing to 45 min.", "PBEsol+U single point (20 atoms, 54 k-points, spin-polarised): 14 s on 4 vCPUs (AMD EPYC).", "PBEsol+U single point (20 atoms, 160 k-points, spin-polarised): 8 s on 16 vCPUs (Intel Xeon).", "PBEsol+U relaxation (20 atoms, 81 k-points, spin-polarised, 5 steps): 16 s on 16 vCPUs (AMD EPYC).", "PBEsol+U single point with band energies, 3 runs (20 atoms, 160 k-points, spin-polarised): from 13 s (bands at 15 k-points) to 22 s (bands at 80 k-points) on 16 vCPUs (AMD EPYC), summing to 55 s.", "PBEsol+U DFPT permittivity and Born charges with their ground state (20 atoms, 160 k-points, further k-points of its own for the field's response, spin-polarised): 1.9 min on 16 vCPUs (AMD EPYC).", "phono3py and FourPhonon, phonon Boltzmann transport with three-phonon scattering and randomly sampled four-phonon processes, after a fit of force constants to given forces (20 atoms, 375 three-phonon q-points): 5.0 min on 16 vCPUs (AMD EPYC).", "Together these used 14 vCPU-hours."]}}